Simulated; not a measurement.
{"what": "the Al 2p XPS line, atom by atom", "series": ["the Al 2p line in this stack, by the atom's bonds and depth, with typical atoms of the commonest and the most unlike bondings", "the core lines of amorphous Al₂O₃ between electrodes, by the electrode", "the Al 2p line of Al in each bonding at an interface, from that of the amorphous Al₂O₃ there, by the stack"], "stack": "amorphous Al₂O₃ between TiN(001) electrodes with 5.2 more O per nm²", "model": "The clean cell has 312 atoms and an area of 116 Å², with sides of 10.8 and 10.8 Å. It repeats the electrode and the oxide with no vacuum, so it's a shorted capacitor with two interfaces, whose outer planes of metal are 18.9 Å apart. The electrode is 5 atomic planes of rock-salt TiN(001). It has r²SCAN's lattice. The oxide has 6 O atoms beyond its formula for each interface. So thin a glass lies partly in layers along the electrodes. The learned potential PET-MAD melted the oxide and cooled it over 19 ps to its bulk's density, with springs that kept the electrode whole and the layers from mixing. r²SCAN took the lowest of 3 such stacks, tried 14 local disturbances on it (none of the last round lowered it by over 0.06 eV), and relaxed its atoms and period. It is one model, and a real interface has many structures. A barrier comes from a straight line through the oxide's inner potentials, extended towards the metal, though in a glass they can bend. ", "method": "XPS binding energies by ΔSCF in VASP 6.6.1, with plane waves to 420 eV and PAW potentials, in the meta-GGA r²SCAN, the meta-GGA LAK and the GGA PBEsol, each self-consistent. A binding energy is the total energy with one core electron taken from one atom, less the ground state's, with the atoms held. The valence electrons relax about the hole. The hole is spherical and has no spin, and the other core electrons are frozen, so there are no multiplets, spin–orbit splittings, satellites or widths. The structures were relaxed beforehand in our DFT code's r²SCAN. The runs have the one k-point (¼, ¼, 0), 0.2 eV of Gaussian smearing and no spin. The electron goes to the Fermi level, so the cell stays neutral. The hole's periodic images are removed by this study's own model of a Gaussian charge between grounded plates, with the oxide's calculated optical permittivity. The metal's electrons screen the hole, partly on its own atom, whose gain is counted in the bands within about 1 eV of the Fermi level. Holes are made only in the metal and within about 5.5 Å of it, since in so small a cell a further one and its images can pull the oxide's conduction band down to the Fermi level. The PAW files are Al_GW, N, O and Ti_sv. Where mixing didn't settle, a run went on by direct minimisation, and any error from FEXCP is that first try's.", "known_errors": "Against measurements, this study's HSE06 values (r²SCAN's at metals) were off on average by 0.32 eV (28.4%) in 55 shifts of atoms at interfaces or defects (with the right sign in 50 of the 51 of 0.3 eV or more), 0.33 eV (12.1%) in 16 shifts between layers (with the right sign in 16 of the 16 of 0.3 eV or more) and 0.42 eV (42% of a typical shift of 1 eV) in 38 lines counted from another element's or from a metal's Fermi level. Our marks are 25% with nine right signs in ten for each of the first two groups, and 0.5 eV for the third. By those, the first misses. Without GeO₂'s values, whose miss led us to change Ge's PAW file, the first group was 0.29 eV (26.6%) off, and the first misses. 49 more measured values have no calculated one. A measured peak's assignment to a bonding is itself often inferred, and some were measured on another shell, as Ga's and Ge's 3d. As a test of the frozen core, HSE06's shifts between gas molecules were set against all-electron ΔSCF in PySCF: Al 2p was, on average over 2 shifts, 0.15 eV (12%) off. The oxide's binding energies include this model's interface dipole, and are probably too high: against 18 measurements, such stacks' barriers for electrons in our DFT code's HSE06 were 0.8 eV off on average (25%) with oxidised interfaces and 1.3 eV (42%) with stoichiometric ones, mostly too low. In r²SCAN, in two stacks on Ru, a 4 × 4 mesh of k-points lowered the metal's line by 0.12 to 0.13 eV, which can be most of a metal atom's shift, and six of the oxide's by up to 0.06 eV (6% of a shift of 1 eV). In four stacks, twice the area moved eight of the oxide's lines by −0.07 to +0.12 eV. It raised most those whose hole draws part of an electron into the oxide, as happens where the barrier is low. ", "conventions": "A shift is positive where the binding energy is higher, and counts from a layer's mean line in the clean stack: Al 2p from that of the amorphous Al₂O₃. A mean line is that of the layer's regular inner atoms, with their mean initial state and the mean screening of up to three of them. In the oxide they are those 3 to 5.5 Å from the metal, which screens them more than it would a thick film, and so unevenly that this zero is uncertain by a few tenths of an eV. A shift's initial-state part is that of the core's Kohn–Sham level in the ground state, and its final-state part is the rest, which comes from how the hole is screened. Each binding energy is calculated as a difference from the same line in a gas, and put on an absolute scale by the measured Al 2p at 79.33 eV in Al(C₅H₇O₂)₃ (as given in Schaaf, Lawrence Berkeley Laboratory preprint LBL-4176, 1975, on an old scale that is probably about 0.2 eV low). A shift uses no measured value. Bader charges are our DFT code's, in r²SCAN, without the hole. Atoms keep their numbers in the clean stack. A depth counts from the plane that divides two layers, which an interface's own atoms can lie on either side of.", "mean_lines": [{"line": "Al 2p", "layer": "amorphous Al₂O₃", "inner_atoms": 20, "of_which_a_hole_counts_in_the_mean": 3, "shift_eV": "the zero", "Al 2p binding energy from the Fermi level, eV": {"r²SCAN": 74.41, "LAK": 74.45, "PBEsol": 74.41}, "standard_deviation_of_their_initial_state_shifts_in_PBEsol_eV": 0.33, "part of the line that is screening by the other layers, in the continuum model, eV": -0.52}], "atoms_with_a_hole": [{"atom": "Al135", "place": "3.2 Å into the amorphous Al₂O₃ from the electrode's outer plane at interface 1", "bonds_angstrom": {"O134": 1.779, "O202": 1.79, "O223": 1.798, "O185": 1.803}, "bader_charge": 2.58, "Al 2p shift, eV": {"r²SCAN": -0.28, "LAK": -0.3, "PBEsol": -0.23}, "parts_of_PBEsol's_shift_eV": {"initial_state": -0.07, "final_state": -0.16}, "Al 2p binding energy from the Fermi level, eV": {"r²SCAN": 74.13, "LAK": 74.14, "PBEsol": 74.18}, "its_gain_of_electrons_with_the_hole_in_r²SCAN": 0.0}, {"atom": "Al241", "place": "5.0 Å into the amorphous Al₂O₃ from the electrode's outer plane at interface 2", "bonds_angstrom": {"O286": 1.734, "O215": 1.77, "O247": 1.78, "O183": 1.792}, "bader_charge": 2.58, "Al 2p shift, eV": {"r²SCAN": 0.61, "LAK": 0.62, "PBEsol": 0.59}, "parts_of_PBEsol's_shift_eV": {"initial_state": 0.42, "final_state": 0.17}, "Al 2p binding energy from the Fermi level, eV": {"r²SCAN": 75.02, "LAK": 75.06, "PBEsol": 75.0}, "its_gain_of_electrons_with_the_hole_in_r²SCAN": 0.0}, {"atom": "Al244", "place": "4.0 Å into the amorphous Al₂O₃ from the electrode's outer plane at interface 2", "bonds_angstrom": {"O297": 1.755, "O308": 1.822, "O219": 1.905, "O284": 1.962, "O240": 1.988}, "bader_charge": 2.6, "Al 2p shift, eV": {"r²SCAN": -0.31, "LAK": -0.32, "PBEsol": -0.28}, "parts_of_PBEsol's_shift_eV": {"initial_state": -0.28, "final_state": 0.0}, "Al 2p binding energy from the Fermi level, eV": {"r²SCAN": 74.1, "LAK": 74.13, "PBEsol": 74.13}, "its_gain_of_electrons_with_the_hole_in_r²SCAN": 0.0}, {"atom": "Al243", "place": "3.9 Å into the amorphous Al₂O₃ from the electrode's outer plane at interface 2", "bonds_angstrom": {"O297": 1.725, "O140": 1.835, "O197": 1.89, "O133": 1.91, "O183": 2.162}, "bader_charge": 2.59, "Al 2p shift, eV": {"r²SCAN": 0.23, "LAK": 0.24, "PBEsol": 0.21}, "parts_of_PBEsol's_shift_eV": {"initial_state": 0.23, "final_state": -0.02}, "Al 2p binding energy from the Fermi level, eV": {"r²SCAN": 74.64, "LAK": 74.69, "PBEsol": 74.62}, "its_gain_of_electrons_with_the_hole_in_r²SCAN": 0.0}, {"atom": "Al137", "place": "2.0 Å into the amorphous Al₂O₃ from the electrode's outer plane at interface 2", "bonds_angstrom": {"O312": 1.843, "O210": 1.879, "O183": 1.908, "O133": 1.92, "O292": 1.941, "N2": 2.112}, "bader_charge": 2.59, "Al 2p shift, eV": {"r²SCAN": -0.01, "LAK": 0.04, "PBEsol": -0.09}, "parts_of_PBEsol's_shift_eV": {"initial_state": 0.39, "final_state": -0.48}, "Al 2p binding energy from the Fermi level, eV": {"r²SCAN": 74.39, "LAK": 74.49, "PBEsol": 74.32}, "its_gain_of_electrons_with_the_hole_in_r²SCAN": 0.0}], "agreement_of_the_functionals_on_those_shifts": {"margin": 0.1, "all methods": {"on_each_atom's_sign": {"agree": 4, "disagree": 0, "too_close_to_tell": 1}, "on_each_pair's_order": {"agree": 9, "disagree": 0, "too_close_to_tell": 1}}, "LAK against r²SCAN": {"on_each_atom's_sign": {"agree": 4, "disagree": 0, "too_close_to_tell": 1}, "on_each_pair's_order": {"agree": 9, "disagree": 0, "too_close_to_tell": 1}, "mean_difference": 0.008, "mean_absolute_difference_as_percent_of_the_mean_size": 6.9, "mean_absolute_difference_in_changes_between_atoms_as_percent_of_their_mean_size": 6.8}, "PBEsol against r²SCAN": {"on_each_atom's_sign": {"agree": 4, "disagree": 0, "too_close_to_tell": 1}, "on_each_pair's_order": {"agree": 9, "disagree": 0, "too_close_to_tell": 1}, "mean_difference": -0.008, "mean_absolute_difference_as_percent_of_the_mean_size": 13.9, "mean_absolute_difference_in_changes_between_atoms_as_percent_of_their_mean_size": 13.2}}, "PBEsol's initial-state shifts of all the Al atoms, with no hole": [{"layer": "amorphous Al₂O₃", "bonded_to": "five O and one N", "atoms": 4, "mean_eV": 0.29, "range_eV": [0.1, 0.47]}, {"layer": "amorphous Al₂O₃", "bonded_to": "four O", "atoms": 28, "mean_eV": -0.06, "range_eV": [-0.75, 0.56]}, {"layer": "amorphous Al₂O₃", "bonded_to": "five O", "atoms": 29, "mean_eV": -0.11, "range_eV": [-0.79, 0.84]}, {"layer": "amorphous Al₂O₃", "bonded_to": "six O", "atoms": 7, "mean_eV": -0.13, "range_eV": [-0.66, 0.44]}], "median minutes for one hole on 32 CPUs, with each functional starting from the last one's orbitals": {"PBEsol": 7.8, "r²SCAN": 5.6, "LAK": 3.6}, "run_times": ["single points of the ground state in VASP, in PBEsol, then r²SCAN, then LAK (312 atoms): 1,322 s on 32 vCPUs (AMD EPYC).", "single points with a core hole in VASP, in PBEsol, then r²SCAN, then LAK, 5 runs (312 atoms): 826 to 1,468 s each on 32 vCPUs (AMD EPYC, Intel Xeon)."]}